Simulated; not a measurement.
{"formula": "BaZrO3", "space_group": "Pm-3m", "property": "relaxed structure and ground state", "method": {"name": "optB86b-vdW", "program": "VASP 6.6.1", "in_general": "The crystal is relaxed with density functional theory in VASP, a plane-wave PAW code, using optB86b-vdW, a nonlocal van der Waals functional, with spin. DFT starts from a learned potential's guess (PET-MAD or PET-OMat) where that lies near the starting structure, and from the starting structure too where the guess goes far. A few collinear magnetic orders are tried wherever a moment survives, and the relaxation keeps the starting symmetry unless such an order lowers it. All this is at 0 K, for perfectly ordered crystals, without zero-point energy, spin–orbit coupling or a Hubbard U. VASP gives the energies, forces and stresses, and our own optimiser moves the atoms and the cell, with the stress corrected for the finite cutoff."}, "values": {"volume_Å3_per_atom": 14.84, "density_g_per_cm3": 6.19, "formation_energy_eV_per_atom": -3.528, "band_gap_eV": 3.23, "least_direct_gap_eV": 3.43, "magnetic_order": "none"}, "structure": {"cell": {"a": 4.202}, "sites": [["Ba", "1a", 0, 0, 0], ["Zr", "1b", 0.5, 0.5, 0.5], ["O", "3c", 0, 0.5, 0.5]], "relaxed_in": "optB86b-vdW", "starting_structure": "a measured one from the Crystallography Open Database", "before_relaxation": {"space_group": "Pm-3m", "cell": {"a": 4.191}, "sites": [["Ba", "1a", 0, 0, 0], ["Zr", "1b", 0.5, 0.5, 0.5], ["O", "3c", 0, 0.5, 0.5]]}}, "measured": ["Measured at an unlisted temperature: a = 4.191 Å (Levin et al., Journal of Solid State Chemistry 175, 170, 2003; COD 1532743). The relaxed volume is 0.8% larger."], "notes_on_the_results": {"notes": ["Relaxed BaZrO₃: space group Pm-3m, 5 atoms in the primitive cell, 14.84 Å³ per atom, 6.19 g/cm³", "Neighbours: Ba has 12 O at 2.97 Å [BaO₁₂ cuboctahedron]. Zr has 6 O at 2.10 Å [ZrO₆ octahedron]. O has 2 Zr at 2.10 Å (180° apart) and 4 Ba at 2.97 Å. The shortest Ba–Zr distance is 3.64 Å.", "Formation energy: −3.528 eV per atom, from bcc Ba (space group Im-3m), hcp Zr (space group P6_3/mmc) and O₂ molecules.", "Magnetism: no moments survive from a start with parallel spins.", "Band gap (optB86b-vdW): 3.23 eV, indirect, from R to Γ. The least direct gap is 3.43 eV, at Γ."]}, "run_times": {"this_calculation": ["VASP, optB86b-vdW single point, 2 runs (5 atoms): 24 s (54 k-points, spin-polarised, light settings) and 24 s (256 k-points) on 16 vCPUs (AMD EPYC).", "The learned potential PET-OMat, finite-difference Hessian to precondition DFT's relaxation (5 atoms): 12 s on 4 vCPUs (AMD EPYC).", "VASP, optB86b-vdW relaxation (5 atoms, 54 k-points, 3 steps): 34 s on 16 vCPUs (AMD EPYC).", "VASP, optB86b-vdW single point with band energies (5 atoms, 128 k-points, bands at 52 k-points): 25 s on 16 vCPUs (Intel Xeon).", "Together these used 29 vCPU-minutes."]}}